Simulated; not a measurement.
{"material": "amorphous C₅₀N₂₅Si₂₅ at 3.194 g/cm³", "family": "covalent amorphous films", "design": {"base": "C", "second": "N", "second_percent": 25, "third": "Si", "third_percent": 25, "fourth": null, "fourth_percent": 0, "packing": 103}, "nominal_atomic_percent": {"C": 50.0, "N": 25.0, "Si": 25.0}, "method": "One cell of this glass, which learned potentials quenched from the melt and DFT then relaxed. One cell's values scatter about the glass's. Springs hindered gas molecules from forming while it was hot, and where there is Si they also hinder any O from bonding to C or H. The density is an input. So fast a quench leaves far more dangling bonds than a real film has, and the composition may really crystallise or unmix. VASP then calculated the cells in r²SCAN+rVV10 at one k-point, without spin. A cell counts as relaxed if no force is over 0.15 eV/Å. A learned potential proposes how the ions follow a strain or a field, and directions in which it slides are pinned. That can leave one cell's modulus a fifth too high. The moduli are Voigt's averages, an upper bound. Neighbours are counted within 0.4 Å of the sum of their covalent radii but not across four-membered rings, and their means are over the atoms other than hydrogen. The mean bond length averages each kind of bond's median, and leaves out bonds to hydrogen. The formation energy is from the elements' crystals and molecules, whose runs had their own cutoff and k-meshes, with no correction. The electrons' responses are plain r²SCAN's. The spectrum is of independent electrons on a finer mesh, with the empty bands raised by HSE06's shift. The index is at 633 nm, from ε∞ in a finite field, with that spectrum's dispersion. A defect's absorption can pull a cell's index below √ε∞.", "check_against_measurements": {"summary": "Against measurements on deposited films, at their measured densities, this method's mean error, and its root-mean-square error in a change, were: Young's modulus 15% high and 31% (9 cases, and 4 with no value); index 31% high and 76% (10 cases, and 7 with no value); dielectric constant κ 4% low and 23% (13 cases, and 1 with no value). Over amorphous materials of all sorts, they were 1% high and 2% for 50 bond lengths, and 1% high and 13% for 53 coordination numbers. The index did no better than predicting no change. No formation energy or thermal conductivity was compared.", "properties": {"Young's modulus": {"bar": "missed, with an error in a change of 31%, against a bar of 22% and 143% for predicting no change", "least_change_taken_as_resolved": "37%"}, "dielectric constant κ": {"bar": "missed, with an error in a change of 23%, against a bar of 15% and 40% for predicting no change", "least_change_taken_as_resolved": "27%"}, "mean bond length": {"bar": "missed, with an error in a change of 2.7% among films, against a bar of 2% and 22% for predicting no change", "least_change_taken_as_resolved": "4%"}, "mean coordination number": {"bar": "missed, with an error in a change of 13% (15% among films), against a bar of 10% and 69% for predicting no change", "least_change_taken_as_resolved": "17%"}}, "failed": {"refractive index": "an error in a change of 76%, against a bar of 3.5% and 18% for predicting no change"}}, "caution": "Some of these results are doubtful; see the notes after them.", "atoms_in_the_cell": {"C": 48, "N": 24, "Si": 24}, "density_g_per_cm3": 3.194, "youngs_modulus_gpa": 393.666, "mean_coordination": 3.521, "mean_bond_length_angstrom": 1.654, "formation_energy_ev_per_atom": -0.134, "pressure_gpa": 9.868, "bulk_modulus_gpa": 263.398, "shear_modulus_gpa": 157.352, "failures": [], "structure_from_the_learned_potential": {"cubic_cell_side_angstrom": 9.379, "positions_angstrom": {"C": [[8.464, 7.811, 4.944], [6.487, 4.038, 4.508], [8.617, 0.955, 2.643], [2.927, 6.128, 2.538], [7.547, 2.812, 9.33], [8.081, 3.528, 8.251], [1.063, 6.533, 4.933], [9.192, 1.113, 4.935], [5.192, 9.268, 6.082], [6.487, 1.71, 5.236], [0.429, 5.374, 2.476], [7.71, 6.774, 2.248], [8.506, 5.521, 1.741], [1.962, 4.31, 4.023], [7.333, 6.146, 3.52], [9.308, 4.372, 8.468], [0.711, 4.251, 3.192], [7.642, 8.802, 5.743], [6.563, 1.755, 9.024], [0.821, 4.513, 6.122], [7.784, 9.296, 2.073], [7.583, 4.39, 2.124], [0.617, 3.129, 5.944], [7.716, 6.551, 4.731], [8.785, 6.291, 6.755], [8.591, 8.014, 2.314], [0.135, 2.487, 4.752], [8.648, 0.509, 6.06], [7.031, 4.769, 3.325], [0.423, 5.254, 7.312], [7.273, 4.39, 5.832], [6.79, 2.152, 6.582], [5.361, 0.312, 7.353], [6.289, 1.379, 7.622], [7.838, 5.662, 5.817], [9.24, 8.242, 3.703], [0.116, 0.375, 3.689], [7.632, 3.0, 1.55], [0.218, 7.219, 5.899], [1.43, 6.549, 2.514], [6.321, 0.194, 5.073], [6.338, 2.613, 4.236], [7.42, 3.406, 6.872], [1.387, 5.226, 5.046], [8.625, 2.295, 2.461], [9.353, 3.042, 3.458], [1.183, 7.389, 3.777], [3.146, 4.662, 3.116]], "N": [[1.709, 9.326, 1.467], [4.581, 6.228, 4.755], [3.909, 3.522, 5.621], [2.381, 5.284, 0.038], [3.225, 7.658, 9.031], [5.142, 8.012, 2.79], [2.403, 1.206, 5.907], [4.075, 8.412, 5.912], [4.744, 2.953, 1.567], [8.06, 8.748, 8.481], [2.459, 3.193, 7.873], [5.777, 8.496, 0.374], [5.704, 6.699, 7.347], [3.191, 5.855, 7.025], [5.103, 5.883, 0.837], [4.951, 3.988, 8.295], [0.588, 7.13, 9.171], [2.387, 8.373, 4.006], [1.135, 8.124, 6.715], [3.752, 1.109, 9.264], [2.915, 1.813, 3.357], [1.898, 2.717, 1.039], [1.01, 1.037, 8.376], [7.285, 6.22, 8.924]], "Si": [[7.334, 7.401, 7.548], [3.156, 3.078, 2.16], [2.103, 1.15, 0.317], [4.856, 2.507, 9.296], [2.601, 2.651, 4.861], [3.874, 7.278, 3.617], [8.822, 5.858, 0.009], [0.014, 9.288, 7.62], [6.092, 0.012, 3.152], [0.819, 7.844, 1.292], [3.631, 4.188, 7.187], [4.406, 8.929, 8.828], [1.974, 6.528, 8.161], [7.133, 0.094, 0.312], [1.905, 0.465, 3.075], [6.017, 2.205, 2.438], [5.764, 5.514, 8.661], [1.523, 2.052, 7.097], [2.45, 8.922, 5.755], [3.468, 6.287, 0.783], [1.591, 3.866, 9.19], [4.589, 4.579, 4.448], [6.004, 7.185, 1.446], [4.405, 6.771, 6.33]]}}, "structure_relaxed_by_dft": {"cubic_cell_side_angstrom": 9.379, "positions_angstrom": {"C": [[8.475, 7.803, 4.952], [6.49, 4.029, 4.509], [8.61, 0.946, 2.626], [2.922, 6.134, 2.553], [7.545, 2.806, 9.325], [8.104, 3.51, 8.249], [1.098, 6.548, 4.949], [9.177, 1.117, 4.94], [5.194, 9.268, 6.079], [6.49, 1.697, 5.223], [0.431, 5.374, 2.464], [7.709, 6.768, 2.257], [8.499, 5.519, 1.754], [1.959, 4.334, 4.01], [7.35, 6.132, 3.529], [9.319, 4.366, 8.476], [0.718, 4.253, 3.177], [7.656, 8.782, 5.758], [6.559, 1.76, 9.021], [0.827, 4.514, 6.133], [7.767, 9.276, 2.072], [7.571, 4.374, 2.119], [0.615, 3.152, 5.949], [7.725, 6.55, 4.733], [8.802, 6.257, 6.74], [8.575, 8.006, 2.324], [0.168, 2.486, 4.736], [8.652, 0.524, 6.066], [7.043, 4.75, 3.328], [0.466, 5.265, 7.341], [7.27, 4.376, 5.829], [6.799, 2.142, 6.586], [5.352, 0.315, 7.349], [6.302, 1.366, 7.626], [7.865, 5.636, 5.813], [9.237, 8.251, 3.704], [0.076, 0.373, 3.694], [7.619, 2.988, 1.545], [0.21, 7.22, 5.895], [1.428, 6.544, 2.522], [6.33, 0.173, 5.08], [6.328, 2.607, 4.227], [7.423, 3.397, 6.875], [1.402, 5.246, 5.046], [8.638, 2.282, 2.438], [0.007, 3.024, 3.439], [1.196, 7.407, 3.785], [3.148, 4.676, 3.105]], "N": [[1.697, 9.324, 1.488], [4.608, 6.225, 4.752], [3.906, 3.53, 5.619], [2.367, 5.298, 0.052], [3.208, 7.663, 9.036], [5.148, 8.016, 2.782], [2.384, 1.235, 5.918], [4.061, 8.421, 5.9], [4.747, 2.947, 1.559], [8.042, 8.761, 8.467], [2.476, 3.193, 7.896], [5.761, 8.498, 0.363], [5.708, 6.713, 7.33], [3.201, 5.85, 7.037], [5.091, 5.888, 0.823], [4.973, 3.991, 8.285], [0.565, 7.136, 9.17], [2.376, 8.374, 4.006], [1.128, 8.129, 6.712], [3.747, 1.103, 9.264], [2.936, 1.809, 3.365], [1.903, 2.71, 1.053], [1.008, 1.039, 8.398], [7.286, 6.223, 8.903]], "Si": [[7.319, 7.425, 7.532], [3.163, 3.08, 2.163], [2.102, 1.142, 0.336], [4.844, 2.511, 9.284], [2.587, 2.672, 4.855], [3.886, 7.284, 3.621], [8.811, 5.85, 0.016], [0.009, 9.304, 7.624], [6.116, 0.006, 3.153], [0.808, 7.842, 1.292], [3.642, 4.182, 7.189], [4.389, 8.93, 8.823], [1.944, 6.506, 8.153], [7.123, 0.094, 0.318], [1.882, 0.491, 3.092], [6.02, 2.195, 2.425], [5.757, 5.527, 8.649], [1.499, 2.075, 7.124], [2.44, 8.949, 5.758], [3.455, 6.301, 0.795], [1.598, 3.862, 9.211], [4.593, 4.573, 4.441], [6.0, 7.183, 1.436], [4.4, 6.777, 6.32]]}}, "notes_on_the_results": {"known_limit": "A later test found that the cells of amorphous C₅₀N₂₅Si₂₅ at 3.194 g/cm³ (a packing of 103) have partly unmixed. On average, C is 76% of the atoms in a cell's richer half and 19% in the other, where a random mix would give about 58% and 42%. The means over the cells may therefore depend on their size, and needn't be a uniform film's. "}, "run_times": ["melt and quenches on learned NEPs in LAMMPS, and an anneal on PET-MAD-S 1.6, 6 runs (96 atoms): 2,769 to 3,360 s each on 4 vCPUs (Intel Xeon).", "r²SCAN+rVV10 relaxation in VASP, 5 runs (96 atoms): 214 to 599 s each on 16 vCPUs (AMD EPYC, Intel Xeon).", "r²SCAN response to a field in VASP (96 atoms): 1,631 s on 16 vCPUs (AMD EPYC).", "r²SCAN+rVV10 force constants in VASP (96 atoms): 420 s on 16 vCPUs (AMD EPYC).", "r²SCAN+rVV10 elastic constants in VASP, 5 runs (96 atoms): 344 to 931 s each on 16 vCPUs (AMD EPYC, Intel Xeon).", "HSE06 levels in VASP, 3 runs (96 atoms): 81 to 379 s each on 16 vCPUs (AMD EPYC, Intel Xeon).", "r²SCAN optical spectrum in VASP, 3 runs (96 atoms): 154 to 528 s each on 16 vCPUs (AMD EPYC, Intel Xeon).", "r²SCAN response to a field in VASP, with no result, 2 runs: 41 to 1,516 s each on 16 vCPUs (AMD EPYC, Intel Xeon)."]}